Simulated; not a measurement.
{"formula": "K2CdSb(SH)S3", "space_group": "P-1", "property": "infrared spectrum", "method": {"name": "r²SCAN+rVV10, from the harmonic vibrations at Γ and the Born charges, with the response to a field in r²SCAN", "program": "dft", "known_error": "In our tests of r²SCAN on 200 measured infrared and Raman lines of 41 crystals, half of the frequencies were within 1.6% and nine in ten within 7%, soft ones worst, but no intensity was compared with a measurement."}, "notes": ["By symmetry, the optical modes are 27Ag, seen in Raman spectra alone; and 24Au, seen in infrared spectra alone.", "Only a few kinds of bond are examined in naming a mode's motion, so it may also stretch others.", "The lines are at their harmonic, transverse frequencies. Stability away from Γ wasn't calculated. Intensities are areas, averaged over directions and for a mole of the formula as it's written. A relative one has the largest as 100, and is null where symmetry forbids the line. Only the main shares of the kinetic energy are given.", "Harmonic stretches of bonds to H lie several per cent above the real ones.", "The values leave out spin–orbit coupling.", "The remaining notes are on the crystal's structure and ground state.", "The gap in r²SCAN+rVV10 is typically 20 to 30% too narrow, by our tests."], "values": {"infrared_active_lines": 24, "strongest_line_cm-1": 306, "its_intensity_km_per_mol": 415, "total_intensity_km_per_mol": 1904, "highest_polar_longitudinal_frequency_cm-1": 2617, "lines": [{"frequency_cm-1": 40, "symmetry": "Ag", "relative_intensity": null, "raman_active": true, "kinetic_energy": "Cd 50%, Sb 22%, S 21%"}, {"frequency_cm-1": 54, "symmetry": "Ag", "relative_intensity": null, "raman_active": true, "kinetic_energy": "Cd 39%, S 27%, Sb 27%"}, {"frequency_cm-1": 57, "symmetry": "Ag", "relative_intensity": null, "raman_active": true, "kinetic_energy": "S 43%, Sb 22%, Cd 17%"}, {"frequency_cm-1": 60, "symmetry": "Ag", "relative_intensity": null, "raman_active": true, "kinetic_energy": "Cd 37%, Sb 29%, S 25%"}, {"frequency_cm-1": 67, "symmetry": "Au", "relative_intensity": 1, "raman_active": false, "kinetic_energy": "K 50%, Cd 28%, S 21%"}, {"frequency_cm-1": 69, "symmetry": "Ag", "relative_intensity": null, "raman_active": true, "kinetic_energy": "Sb 36%, Cd 24%, S 21%"}, {"frequency_cm-1": 74, "symmetry": "Au", "relative_intensity": 0, "raman_active": false, "kinetic_energy": "K 53%, Cd 24%, S 18%"}, {"frequency_cm-1": 78, "symmetry": "Ag", "relative_intensity": null, "raman_active": true, "kinetic_energy": "S 31%, K 28%, Cd 22%"}, {"frequency_cm-1": 80, "symmetry": "Au", "relative_intensity": 4, "raman_active": false, "kinetic_energy": "Sb 27%, Cd 26%, S 24%"}, {"frequency_cm-1": 82, "symmetry": "Au", "relative_intensity": 4, "raman_active": false, "kinetic_energy": "K 55%, S 39%"}, {"frequency_cm-1": 86, "symmetry": "Ag", "relative_intensity": null, "raman_active": true, "kinetic_energy": "K 69%, S 15%"}, {"frequency_cm-1": 86, "symmetry": "Au", "relative_intensity": 0, "raman_active": false, "kinetic_energy": "S 33%, Sb 30%, Cd 21%"}, {"frequency_cm-1": 91, "symmetry": "Au", "relative_intensity": 7, "raman_active": false, "kinetic_energy": "K 39%, S 32%, Sb 17%"}, {"frequency_cm-1": 92, "symmetry": "Ag", "relative_intensity": null, "raman_active": true, "kinetic_energy": "S 48%, K 26%, Sb 23%"}, {"frequency_cm-1": 92, "symmetry": "Ag", "relative_intensity": null, "raman_active": true, "kinetic_energy": "K 37%, S 36%, Cd 19%"}, {"frequency_cm-1": 96, "symmetry": "Au", "relative_intensity": 2, "raman_active": false, "kinetic_energy": "K 61%, Sb 21%"}, {"frequency_cm-1": 100, "symmetry": "Au", "relative_intensity": 4, "raman_active": false, "kinetic_energy": "Cd 42%, S 26%, K 20%"}, {"frequency_cm-1": 102, "symmetry": "Au", "relative_intensity": 4, "raman_active": false, "kinetic_energy": "S 72%, K 18%"}, {"frequency_cm-1": 105, "symmetry": "Ag", "relative_intensity": null, "raman_active": true, "kinetic_energy": "K 85%"}, {"frequency_cm-1": 112, "symmetry": "Ag", "relative_intensity": null, "raman_active": true, "kinetic_energy": "K 58%, S 17%, Sb 15%"}, {"frequency_cm-1": 114, "symmetry": "Ag", "relative_intensity": null, "raman_active": true, "kinetic_energy": "K 66%, S 23%"}, {"frequency_cm-1": 123, "symmetry": "Ag", "relative_intensity": null, "raman_active": true, "kinetic_energy": "S 53%, K 41%"}, {"frequency_cm-1": 126, "symmetry": "Au", "relative_intensity": 9, "raman_active": false, "kinetic_energy": "S 64%, K 32%"}, {"frequency_cm-1": 131, "symmetry": "Ag", "relative_intensity": null, "raman_active": true, "kinetic_energy": "S 49%, K 40%"}, {"frequency_cm-1": 132, "symmetry": "Ag", "relative_intensity": null, "raman_active": true, "kinetic_energy": "K 51%, S 41%"}, {"frequency_cm-1": 132, "symmetry": "Au", "relative_intensity": 18, "raman_active": false, "kinetic_energy": "K 69%"}, {"frequency_cm-1": 138, "symmetry": "Au", "relative_intensity": 15, "raman_active": false, "kinetic_energy": "K 59%, S 29%"}, {"frequency_cm-1": 141, "symmetry": "Au", "relative_intensity": 25, "raman_active": false, "kinetic_energy": "S 60%, K 32%"}, {"frequency_cm-1": 148, "symmetry": "Ag", "relative_intensity": null, "raman_active": true, "kinetic_energy": "S 70%, K 23%"}, {"frequency_cm-1": 153, "symmetry": "Au", "relative_intensity": 32, "raman_active": false, "kinetic_energy": "S 76%, K 18%"}, {"frequency_cm-1": 154, "symmetry": "Ag", "relative_intensity": null, "raman_active": true, "kinetic_energy": "S 76%, K 17%"}, {"frequency_cm-1": 222, "symmetry": "Ag", "relative_intensity": null, "raman_active": true, "kinetic_energy": "S 88%", "motion": "stretches Cd–S"}, {"frequency_cm-1": 222, "symmetry": "Au", "relative_intensity": 25, "raman_active": false, "kinetic_energy": "S 86%", "motion": "stretches Cd–S"}, {"frequency_cm-1": 240, "symmetry": "Au", "relative_intensity": 65, "raman_active": false, "kinetic_energy": "S 84%", "motion": "shifts SH groups"}, {"frequency_cm-1": 243, "symmetry": "Ag", "relative_intensity": null, "raman_active": true, "kinetic_energy": "S 84%", "motion": "shifts SH groups"}, {"frequency_cm-1": 255, "symmetry": "Ag", "relative_intensity": null, "raman_active": true, "kinetic_energy": "S 76%, Cd 21%", "motion": "stretches Cd–S"}, {"frequency_cm-1": 257, "symmetry": "Au", "relative_intensity": 9, "raman_active": false, "kinetic_energy": "S 93%", "motion": "stretches Cd–S"}, {"frequency_cm-1": 276, "symmetry": "Au", "relative_intensity": 37, "raman_active": false, "kinetic_energy": "S 76%, Cd 17%", "motion": "stretches Cd–S"}, {"frequency_cm-1": 278, "symmetry": "Ag", "relative_intensity": null, "raman_active": true, "kinetic_energy": "S 92%", "motion": "stretches Cd–S"}, {"frequency_cm-1": 306, "symmetry": "Ag", "relative_intensity": null, "raman_active": true, "kinetic_energy": "S 82%, Sb 17%", "motion": "stretches Sb–S"}, {"frequency_cm-1": 306, "symmetry": "Au", "relative_intensity": 100, "raman_active": false, "kinetic_energy": "S 80%, Sb 19%", "motion": "stretches Sb–S"}, {"frequency_cm-1": 311, "symmetry": "Ag", "relative_intensity": null, "raman_active": true, "kinetic_energy": "S 77%, Sb 19%", "motion": "stretches Sb–S"}, {"frequency_cm-1": 319, "symmetry": "Au", "relative_intensity": 58, "raman_active": false, "kinetic_energy": "S 79%, Sb 16%", "motion": "stretches Sb–S"}, {"frequency_cm-1": 342, "symmetry": "Au", "relative_intensity": 5, "raman_active": false, "kinetic_energy": "H 93%", "motion": "turns SH groups"}, {"frequency_cm-1": 343, "symmetry": "Ag", "relative_intensity": null, "raman_active": true, "kinetic_energy": "H 89%", "motion": "turns SH groups"}, {"frequency_cm-1": 364, "symmetry": "Au", "relative_intensity": 13, "raman_active": false, "kinetic_energy": "S 86%", "motion": "stretches Sb–S"}, {"frequency_cm-1": 364, "symmetry": "Ag", "relative_intensity": null, "raman_active": true, "kinetic_energy": "S 83%", "motion": "stretches Sb–S"}, {"frequency_cm-1": 539, "symmetry": "Ag", "relative_intensity": null, "raman_active": true, "kinetic_energy": "H 97%", "motion": "turns SH groups"}, {"frequency_cm-1": 553, "symmetry": "Au", "relative_intensity": 7, "raman_active": false, "kinetic_energy": "H 97%", "motion": "turns SH groups"}, {"frequency_cm-1": 2615, "symmetry": "Ag", "relative_intensity": null, "raman_active": true, "kinetic_energy": "H 97%", "motion": "stretches S–H"}, {"frequency_cm-1": 2617, "symmetry": "Au", "relative_intensity": 13, "raman_active": false, "kinetic_energy": "H 97%", "motion": "stretches S–H"}]}, "structure": {"cell": {"a": 7.195, "b": 7.477, "c": 8.756, "alpha": 77.16, "beta": 88.62, "gamma": 87.39}, "sites": [["K", "2i", 0.203, 0.1533, 0.0564], ["K", "2i", 0.2613, 0.8798, 0.5741], ["Cd", "2i", 0.2591, 0.6157, 0.2042], ["Sb", "2i", 0.2605, 0.3786, 0.6146], ["H", "2i", 0.3842, 0.6365, 0.8766], ["S", "2i", 0.0012, 0.1841, 0.7065], ["S", "2i", 0.2064, 0.602, 0.9217], ["S", "2i", 0.3133, 0.2923, 0.362], ["S", "2i", 0.4892, 0.1658, 0.7631]], "relaxed_in": "r²SCAN+rVV10", "starting_structure": "a calculated one from the Open Quantum Materials Database"}, "ground_state": {"method": "r²SCAN+rVV10", "program": "dft", "energy_above_hull_meV_per_atom": 0, "magnetic_order": "none"}, "notes_on_the_results": {"notes": ["The Born charges, as means over directions and each element's atoms, are 1.25 for K, 2.05 for Cd, 2.24 for Sb, 0.13 for H and −1.73 for S. A line's dipole needn't follow from the mean Born charges, since their principal values run from 0.96 to 1.53 for K, from 1.50 to 2.38 for Cd, from 0.92 to 2.96 for Sb and from −3.03 to −0.86 for S."]}, "run_times": {"this_property": ["r²SCAN+rVV10 finite-difference Γ-point phonons with their ground state (18 atoms, 24 k-points): 3.4 min on 16 vCPUs (AMD EPYC).", "r²SCAN DFPT permittivity and Born charges with their ground state (18 atoms, 24 k-points, further k-points of its own for the field's response): 34 s on 16 vCPUs (AMD EPYC).", "Together these used 63 vCPU-minutes."]}}